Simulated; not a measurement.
{"formula": "Rb2CaMgBr6", "space_group": "Fm-3m", "property": "relaxed structure and formation energy", "method": {"name": "r²SCAN+rVV10", "program": "dft"}, "notes": ["A learned potential took the relaxation's first steps, and DFT finished it. No distortion of lower symmetry was looked for, except any that an order of spins or orbitals brings, so the crystal may be unstable against one.", "The hull is built from a list of measured and predicted phases of these elements, in the same method. Most of those were relaxed by a learned potential and then loosely by DFT, which in a few left the potential's cell as it was.", "The formation energy is relative to bcc Rb, fcc Ca, hcp Mg and solid Br₂.", "Our list of phases has no other structure of this formula, so none was compared.", "The gap of a halide in r²SCAN+rVV10 is typically 25 to 35% too narrow, by our tests."], "structure": {"cell": {"a": 10.905}, "sites": [["Rb", "8c", 0.25, 0.25, 0.25], ["Ca", "4a", 0, 0, 0], ["Mg", "4b", 0.5, 0.5, 0.5], ["Br", "24e", 0.2582, 0, 0]], "relaxed_in": "r²SCAN+rVV10", "before_relaxation": {"source": "a calculated one from the Alexandria database", "space_group": "Fm-3m", "cell": {"a": 11.111}, "sites": [["Rb", "8c", 0.25, 0.25, 0.25], ["Ca", "4a", 0, 0, 0], ["Mg", "4b", 0.5, 0.5, 0.5], ["Br", "24e", 0.2582, 0, 0]]}}, "values": {"formation_energy_eV_per_atom": -2.008, "energy_above_hull_meV_per_atom": 25, "cohesive_energy_eV_per_atom": 3.47, "band_gap_eV": 4.8, "gap_is_direct": true, "least_direct_gap_eV": 4.8, "density_g_per_cm3": 3.66, "volume_Å3_per_atom": 32.42, "magnetic_order": "none", "dimensions_of_bonding": 3, "is_polar": false, "nearest_neighbours_Å": {"Mg–Br": 2.64, "Ca–Br": 2.82, "Rb–Br": 3.86}, "neighbours": {"Rb": "12 Br at 3.86 Å [RbBr₁₂ cuboctahedron]", "Ca": "6 Br at 2.82 Å [CaBr₆ octahedron]", "Mg": "6 Br at 2.64 Å [MgBr₆ octahedron]", "Br": "1 Mg at 2.64 Å, 1 Ca at 2.82 Å and 4 Rb at 3.86 Å"}, "lowest_mixture_of_other_formulas": [{"formula": "RbCaBr3", "space_group": "Cmcm", "share_of_atoms": 0.5, "formation_energy_eV_per_atom": -2.219, "structure_is_by_analogy": true}, {"formula": "RbMgBr3", "space_group": "P6_3/mmc", "share_of_atoms": 0.5, "formation_energy_eV_per_atom": -1.848, "structure_is_by_analogy": true}], "energy_above_that_mixture_meV_per_atom": 25}, "notes_on_the_results": {"notes": ["Through its 6 Br, Ca shares corners with 6 Mg. Through its 6 Br, Mg shares corners with 6 Ca. That count leaves out Rb.", "No moments survive from a start with parallel spins.", "The band gap is direct, at Γ."], "on_the_method": {"known_error": "On compounds with a large volume per atom in our tests, it missed measured formation enthalpies by 0.06 eV per atom and volumes by 1.7% on average. Its competing phases and elements may have used any of our builds. Put on one zero, their energies agreed within 0.13 meV per atom in nine of ten, but about one magnetic run in fifty ended in another state."}}, "run_times": {"relaxation_and_ground_state": ["The learned potential PET-MAD, first guess at the structure, which DFT may not use (10 atoms): 11 s on 4 vCPUs (Intel Xeon).", "r²SCAN+rVV10 single point (10 atoms, 3×3×3 k-mesh, spin-polarised): 9 s on 4 vCPUs (Intel Xeon).", "r²SCAN+rVV10 relaxation (10 atoms, 3×3×3 k-mesh, 5 steps): 12 s on 4 vCPUs (Intel Xeon).", "r²SCAN+rVV10 relaxation (10 atoms, 5×5×5 k-mesh, 2 steps): 9 s on 16 vCPUs (Intel Xeon).", "r²SCAN+rVV10 single point with band energies, 2 runs (10 atoms, 3×3×3 k-mesh): 7 s (bands at 2 k-points) and 11 s (bands at 20 k-points) on 4 vCPUs (Intel Xeon).", "Together these used 5.7 vCPU-minutes."]}}